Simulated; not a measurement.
{"formula": "Rb2KScF6", "space_group": "I4/m", "property": "Seebeck coefficient against doping and temperature", "of": {"carriers": "holes"}, "method": {"name": "Boltzmann equation at a constant relaxation time, on HSE06's bands with spin–orbit coupling, as our own script fitted them to its levels and r²SCAN's", "program": "The DFT code and BoltzTraP2 26.3.1", "known_error": "In our only tests with gaps over 1 eV in r²SCAN, on three oxides and TiCoSb, whose gaps reach 2.2 eV, it fell short of all 14 measured coefficients, typically by a third."}, "notes": ["BoltzTraP2 interpolated the bands from 179 k-points that symmetry leaves distinct, and misses further points near the edges by about 2 meV.", "Each mass is that of one parabolic band with as many holes and the same conductivity or Seebeck coefficient.", "The values without an axis are for grains of all orientations side by side.", "While one sign of carrier conducts, the coefficient depends on how the relaxation time changes with energy, and not on its length. The second set of values has scattering in proportion to the density of states, which in doped crystals missed measurements by more, nearly always falling short, and sometimes had the wrong sign.", "Doping only moves the Fermi level in the static crystal's bands, which is crude at 10²¹ per cm³. Phonon drag and polarons are left out, and whether the crystal can be so doped or so heated isn't calculated.", "The remaining notes are on the crystal's structure and ground state.", "The gap of a halide in r²SCAN is typically 25 to 35% too narrow, by our tests."], "caution": "Some of these results are doubtful; see the notes after them.", "values": {"net_doping_per_cm3": [1e+18, 1e+19, 1e+20, 1e+21], "seebeck_coefficient_microvolt_per_K": {"300 K": [839, 641, 442, 244], "600 K": [911, 712, 514, 317], "900 K": [947, 749, 550, 352]}, "seebeck_coefficient_with_scattering_by_density_of_states_microvolt_per_K": {"300 K": [834, 635, 437, 241], "600 K": [922, 724, 526, 330], "900 K": [962, 764, 566, 368]}, "seebeck_coefficient_by_axis_microvolt_per_K": {"a": {"300 K": [827, 628, 430, 230], "600 K": [895, 697, 498, 301], "900 K": [939, 740, 542, 344]}, "c": {"300 K": [896, 698, 500, 305], "600 K": [952, 754, 555, 357], "900 K": [965, 767, 568, 369]}}, "conductivity_over_relaxation_time_1e18_per_ohm_m_s": {"300 K": [0.00098, 0.0098, 0.097, 0.92], "600 K": [0.00064, 0.0064, 0.064, 0.62], "900 K": [0.00053, 0.0053, 0.053, 0.53]}, "conductivity_over_relaxation_time_by_axis_1e18_per_ohm_m_s": {"a": {"300 K": [0.0012, 0.012, 0.12, 1.1], "600 K": [0.00069, 0.0069, 0.069, 0.67], "900 K": [0.00055, 0.0055, 0.054, 0.53]}, "c": {"300 K": [0.00053, 0.0053, 0.052, 0.52], "600 K": [0.00053, 0.0053, 0.053, 0.53], "900 K": [0.00051, 0.0051, 0.051, 0.51]}}, "fermi_level_below_the_valence_band_top_eV": {"300 K": [-0.21, -0.16, -0.1, -0.03], "600 K": [-0.47, -0.35, -0.23, -0.11], "900 K": [-0.73, -0.55, -0.38, -0.19]}, "conductivity_mass_in_electron_masses": {"300 K": [29, 29, 29, 31], "600 K": [44, 44, 44, 45], "900 K": [53, 53, 53, 54]}, "seebeck_mass_in_electron_masses": {"300 K": [15, 15, 14, 14], "600 K": [13, 13, 13, 13], "900 K": [11, 11, 11, 11]}, "highest_power_factor_over_relaxation_time_1e10_W_per_m_K2_s": {"300 K": 5.5, "600 K": 6.2, "900 K": 6.5}, "doping_at_that_power_factor_per_cm3": {"300 K": 1e+21, "600 K": 1e+21, "900 K": 1e+21}, "seebeck_coefficient_at_that_power_factor_microvolt_per_K": {"300 K": 244, "600 K": 317, "900 K": 352}, "gap_of_these_bands_eV": 8.82}, "structure": {"cell": {"a": 6.298, "c": 9.151}, "sites": [["Rb", "4d", 0, 0.5, 0.25], ["K", "2a", 0, 0, 0], ["Sc", "2b", 0, 0, 0.5], ["F", "4e", 0, 0, 0.2789], ["F", "8h", 0.2239, 0.3379, 0]], "relaxed_in": "r²SCAN", "starting_structure": "a measured one from the Crystallography Open Database"}, "ground_state": {"method": "r²SCAN", "program": "dft", "energy_above_hull_meV_per_atom": 0, "magnetic_order": "none"}, "notes_on_the_results": {"notes": ["The holes are so heavy that they may hop rather than move in bands, which the calculation assumes.", "The bands are r²SCAN's, corrected by a fit to HSE06's own levels at 47 k-points. Near the edges the fit misses a point that is left out of it by about 6 meV, on average.", "The bands have a gap of 8.82 eV, against a gap of 7.55 eV in r²SCAN with spin–orbit coupling.", "Within 0.3 eV of their top, the valence bands have maxima at the zone-boundary point k = (0.5, 0, 0.5) (2 valleys), at Γ (one valley, 0.06 eV lower), at a point near k = (0.25, 0.01, 0) (one valley, 0.10 eV lower), at Γ (one valley, shared by 2 bands, 0.16 eV lower) and further off at other points. Here k is in the reciprocal axes of the conventional cell. Valleys with a barrier of under 15 meV between them count as one.", "The highest power factor is sought among the dopings of 10¹⁷ to 10²¹ per cm³ that give the coefficient the carriers' own sign, and leave the Fermi level within 0.5 eV of the gap. At 300, 600 and 900 K it is still rising at one of those limits."]}, "run_times": {"this_property": ["r²SCAN+SOC single point with band energies, 7 runs (10 atoms, 4×4×4 k-mesh): from 8 s (bands at 6 k-points) to 15 s (bands at 63 k-points) on 16 vCPUs (AMD EPYC), summing to 76 s.", "Gaussian-process model of a hybrid's correction to the bands, 3 runs: 1 to 2 s each on 4 vCPUs, summing to 4 s.", "HSE06+SOC single point with band energies, 2 runs (10 atoms, 3×3×3 k-mesh, light settings): 49 s (bands at 18 k-points) and 70 s (bands at 23 k-points) on 16 vCPUs (AMD EPYC).", "BoltzTraP2, band interpolation and Boltzmann transport (10 atoms, 16 bands, 179 irreducible k-points): 17 s on 4 vCPUs (AMD EPYC).", "BoltzTraP2, band interpolation and search for valleys (10 atoms, 16 bands, 179 irreducible k-points): 10 s on 4 vCPUs (AMD EPYC).", "Together these used 54 vCPU-minutes."]}}